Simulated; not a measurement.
{"formula": "Ba2SnS3F2", "space_group": "Pnma", "property": "relaxed structure and formation energy", "method": {"name": "r²SCAN", "program": "dft", "known_error": "On compounds other than oxides and halides in our tests, it missed measured formation enthalpies by 0.06 eV per atom and volumes by 1.6% on average. Its competing phases and elements may have used one too. Put on one zero, their energies agreed within 0.13 meV per atom in nine of ten, but about one magnetic run in fifty ended in another state."}, "notes": ["The values with spin–orbit coupling rest on a further run, with no atom moved. All the others leave it out.", "The hull is built from a list of measured and predicted phases of these elements, in the same method. Most of those were relaxed by a learned potential and then loosely by DFT, which in a few left the potential's cell as it was.", "A label such as S1 counts that element's sites, in the structure's order.", "Our list of phases has no other structure of this formula, so none was compared.", "The gap in r²SCAN is typically 20 to 30% too narrow, by our tests."], "values": {"formation_energy_eV_per_atom": -2.458, "energy_above_hull_meV_per_atom": 0, "cohesive_energy_eV_per_atom": 4.7, "band_gap_eV": 2.79, "gap_is_direct": true, "least_direct_gap_eV": 2.79, "density_g_per_cm3": 4.56, "volume_Å3_per_atom": 24.04, "magnetic_order": "none", "formation_energy_with_spin_orbit_eV_per_atom": -2.456, "band_gap_with_spin_orbit_eV": 2.75, "least_direct_gap_with_spin_orbit_eV": 2.75, "dimensions_of_bonding": 3, "is_polar": false, "nearest_neighbours_Å": {"Sn–S": 2.35, "Ba–F": 2.67}, "neighbours": {"Ba": "4 F (3 at 2.67 and 1 at 2.68 Å) and 5 S at 3.31 to 3.47 Å [1 more S at 4.12 Å]", "Sn": "4 S (2 at 2.35, 1 at 2.47 and 1 at 2.48 Å) [SnS₄, with angles of 101, 104, 112 and 136°]", "S1": "2 Sn at 2.47 and 2.48 Å (99° apart) and 2 Ba at 3.37 Å", "S2": "1 Sn at 2.35 Å and 4 Ba at 3.31 to 3.47 Å", "F": "4 Ba (3 at 2.67 and 1 at 2.68 Å)"}, "shortest_distances_of_other_pairs_Å": {"Sn–Sn": 3.78}, "lowest_mixture_of_other_formulas": [{"formula": "Ba6Sn7S20", "space_group": "C2/c", "share_of_atoms": 0.458, "formation_energy_eV_per_atom": -1.257, "structure_is_from": "the Materials Project"}, {"formula": "BaF2", "space_group": "Fm-3m", "share_of_atoms": 0.375, "formation_energy_eV_per_atom": -4.183, "structure_is_from": "the Materials Project"}, {"formula": "Ba3Sn2S7", "space_group": "P2_1/c", "share_of_atoms": 0.167, "formation_energy_eV_per_atom": -1.539, "structure_is_from": "the Materials Project"}], "energy_above_that_mixture_meV_per_atom": -56}, "measured": ["Measured at an unlisted temperature: a = 6.204 Å, b = 19.295 Å and c = 6.323 Å (Kabbour et al., Inorganic Chemistry, 2005; COD 4300589). The relaxed volume is 1.6% larger. In the measured cell, the relaxed fractional coordinates put every atom within 0.24 Å of its measured place.", "Measured on Ba2SnS3F2 (orthorhombic): band gap 3.21 eV (powder).", "Measured: volume 23.65 Å³/atom (diffraction)."], "structure": {"cell": {"a": 6.255, "b": 19.333, "c": 6.361}, "sites": [["Ba", "8d", 0.247, 0.076, -0.0025], ["Sn", "4c", 0.3431, 0.25, 0.5838], ["S", "4c", 0.2368, 0.25, 0.9584], ["S", "8d", 0.2568, 0.6373, -0.0159], ["F", "8d", 0.0009, 0.4993, 0.2528]], "relaxed_in": "r²SCAN", "before_relaxation": {"source": "a measured one from the Crystallography Open Database", "space_group": "Pnma", "cell": {"a": 6.204, "b": 19.295, "c": 6.323}, "sites": [["Ba", "8d", 0.248, 0.0776, 0.0002], ["Sn", "4c", 0.342, 0.25, 0.5785], ["S", "4c", 0.2429, 0.25, 0.9703], ["S", "8d", 0.2435, 0.6388, 0.0191], ["F", "8d", 0.002, 0.505, 0.2464]]}}, "notes_on_the_results": {"notes": ["DFT reaches this structure both by itself and after a learned potential has taken the relaxation's first steps. No distortion of lower symmetry was looked for, except any that an order of spins or orbitals brings, so the crystal may be unstable against one.", "Through its 5 S and 4 F, Ba shares faces with 4 Ba, edges with 4 Ba and 2 Sn, and corners with 5 Ba and 2 Sn. Through its 4 S, Sn shares edges with 4 Ba, and corners with 4 Ba and 2 Sn (Sn–S–Sn 99°).", "The formation energy is relative to bcc Ba, grey Sn, orthorhombic S₈ and F₂ molecules.", "The relaxed crystal is itself among the listed phases, one from the Materials Project, and the Materials Project or the COD lists a sample in its space group.", "No moments survive from a start with parallel spins.", "The band gap is direct, at Γ."]}, "run_times": {"relaxation_and_ground_state": ["The learned potential PET-MAD, first guess at the structure, which DFT may not use (32 atoms): 13 s on 4 vCPUs (Intel Xeon).", "r²SCAN single point, 3 runs (32 atoms, 12 k-points): from 21 s to 30 s (spin-polarised) on 4 vCPUs (AMD EPYC), summing to 80 s.", "r²SCAN single point (32 atoms, 50 k-points): 14 s on 16 vCPUs (AMD EPYC).", "r²SCAN relaxation, 2 runs (32 atoms, 12 k-points, 6 steps): 14 s each on 16 vCPUs (AMD EPYC).", "r²SCAN single point with band energies (32 atoms, 12 k-points, bands at 36 k-points): 16 s on 16 vCPUs (AMD EPYC).", "r²SCAN single point with band energies (32 atoms, 12 k-points, bands at 4 k-points): 22 s on 4 vCPUs (AMD EPYC).", "r²SCAN+SOC single point with band energies, 2 runs (32 atoms, 12 k-points, bands at 12 k-points): 32 to 34 s each on 16 vCPUs (AMD EPYC).", "Together these used 41 vCPU-minutes."]}}